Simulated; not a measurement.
{"formula": "Cs3CeAc3S8", "space_group": "R-3m", "property": "refractive index and optical absorption", "method": {"name": "r²SCAN+rVV10 by independent particles, moved to HSE06's gap, without excitons, local fields, phonons or spin–orbit coupling", "program": "dft", "known_error": "In our tests on 54 crystals with direct gaps over 1.2 eV, it missed the refractive index measured below the gap by 3% on average, while Abbe numbers were about a quarter too high, and absorption near the edge was often only half the measured."}, "notes": ["r²SCAN+rVV10 misplaces the f levels of Ce, so the transitions from or to them are unreliable.", "The onsets share the error of HSE06's gap. In our three tests on gaps that end in an empty f level, HSE06 without spin–orbit coupling lay 0 to 1.1 eV above the measured optical gap.", "Coordinates of k are in the reciprocal axes of the conventional cell.", "The remaining notes are on the crystal's structure and ground state.", "r²SCAN leaves the 4f electron of trivalent Ce at the Fermi level, which can make an insulator a metal. A partly filled 4f shell has several states in r²SCAN, and a calculation can end in one that is up to 0.1 eV per atom above the lowest.", "The gap in r²SCAN+rVV10 is typically 20 to 30% too narrow, by our tests.", "With spin–orbit coupling a gap in r²SCAN+rVV10 is usually too narrow, so it needn't be nearer the real one than the gap without."], "caution": "Some of these results are doubtful; see the notes after them.", "structure": {"cell": {"a": 8.734, "c": 24.371}, "sites": [["Cs", "9d", 0.5, 0, 0.5], ["Ce", "3a", 0, 0, 0], ["Ac", "9e", 0.5, 0, 0], ["S", "6c", 0, 0, 0.2685], ["S", "18h", 0.1546, 0.8454, 0.0604]], "relaxed_in": "r²SCAN+rVV10", "starting_structure": "a calculated one from the Alexandria database"}, "values": {"refractive_index_at_long_wavelengths": 2.05, "electronic_permittivity": 4.22, "refractive_index_at_589_nm": 2.17, "refractive_index_at_589_nm_by_polarisation": {"across c": 2.23, "along c": 2.05}, "birefringence_at_long_wavelengths": 0.125, "birefringence_at_589_nm": 0.178, "abbe_number": null, "onset_of_direct_absorption_at_1_per_μm_eV": 2.75, "onset_above_band_gap_eV": 0.22, "onset_of_direct_absorption_at_10_per_μm_eV": 2.89, "direct_absorption_at_589_nm_per_μm": 0, "efficiency_of_an_ideal_solar_cell_0.5_μm_thick_by_direct_absorption_percent": 7.4}, "ground_state": {"method": "r²SCAN+rVV10", "program": "dft", "energy_above_hull_meV_per_atom": 42, "magnetic_order": "none"}, "notes_on_the_results": {"notes": ["Every transition is moved up by 1.11 eV, which makes the least direct gap 2.60 eV, as in HSE06. The band gap in HSE06 is 2.53 eV, and without phonons nothing is absorbed between the two.", "The transition across r²SCAN+rVV10's least direct gap, at the zone-boundary point k = (0, 0.5, 1), is forbidden or nearly so: its Kane energy 2|p|²/m is under 0.01 eV. The first transition at that point whose mean Kane energy is 1 eV or more lies 2.36 eV higher.", "The polarisations' onsets lie close together: their spread, from where one reaches 1 per μm to where all do, is 0.06 eV.", "Up to 10 eV, the mean ε₂, smoothed by 0.1 eV, has peaks of 1.5 at 3.2 eV, 3.5 at 6.0 eV and 6.2 at 8.2 eV.", "The mean index rises by 0.1427 from 656 to 486 nm, for an Abbe number of 8.2, which doesn't count, since the crystal absorbs at or near those wavelengths.", "Sunlight (AM1.5G) offers 5.9 mA/cm² above the band gap of 2.53 eV, of which a film 500 nm thick on a mirror, with no reflection at its front, absorbs 3.6 by direct transitions. With only the radiative loss of a perfect absorber with that gap, a film's efficiency would be 7.4%.", "Spin–orbit coupling, which is left out, narrows the least direct gap by 0.18 eV, and may move the onsets by as much.", "The remaining notes are on the crystal's structure and ground state.", "Its Ce comes out tetravalent, with no moment, which is doubtful in a compound without N, O, F or Cl: in our tests Ce was trivalent in all 30 such compounds that had a gap and a measured structure, though most of their formulas ask for that. So the real crystal, if it exists, may have moments on Ce, and then a narrower gap or none, whatever the method's usual error."]}, "run_times": {"this_property": ["HSE06 single point with band energies (15 atoms, 3×3×3 k-mesh, bands at 4 k-points): 7.8 min on 32 vCPUs (Intel Xeon).", "r²SCAN+rVV10 single point with independent-particle optics, 2 runs (15 atoms, 50 k-points): 2.6 min (1 k-point for the optics, 74 empty bands) and 24 min (139 empty bands, k·p interpolation between the k-points) on 4 vCPUs (Intel Xeon).", "Together these used 5.9 vCPU-hours."]}}